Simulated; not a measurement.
{"formula": "MgZnSe2", "space_group": "R3m", "property": "effective masses", "method": {"name": "r²SCAN+rVV10 without spin–orbit coupling or phonons, as the bare bands' conductivity masses, averaged over each edge's carriers at 300 K", "program": "The DFT code and BoltzTraP2 26.3.1", "known_error": "In our tests against HSE06 with spin–orbit coupling, r²SCAN's mean masses were 8% off for the electrons of 12 semiconductors and 13% off for the holes of nine, which were mostly too light."}, "notes": ["A carrier's mass is the harmonic mean over directions.", "The distance to the next band is the least at one k-point, among the states within 0.1 eV of the edge.", "Spin–orbit coupling splits a degenerate valence top, and can make the holes' density-of-states mass lighter.", "The remaining notes are on the crystal's structure and ground state.", "The gap in r²SCAN+rVV10 is typically 20 to 30% too narrow, by our tests."], "caution": "The crystal's structure or ground state is in some doubt; see the notes after the results.", "structure": {"cell": {"a": 4.084, "c": 20.106}, "sites": [["Mg", "3a", 0, 0, 0], ["Zn", "3a", 0, 0, 0.5001], ["Se", "3a", 0, 0, 0.1279], ["Se", "3a", 0, 0, 0.6216]], "relaxed_in": "r²SCAN+rVV10", "starting_structure": "a calculated one from the Alexandria database"}, "values": {"electron_mass_mₑ": 0.17, "electron_masses_by_direction_mₑ": {"in the ab plane": 0.15, "along c": 0.21}, "electron_density_of_states_mass_mₑ": 0.16, "effective_density_of_conduction_states_at_300_K_per_cm3": 1.6e+18, "conduction_bottom_at": "Γ", "distance_to_the_next_conduction_band_eV": 1.95, "hole_mass_mₑ": 0.86, "hole_masses_by_direction_mₑ": {"in the ab plane": 0.66, "along c": 2.2}, "hole_density_of_states_mass_mₑ": 2.2, "effective_density_of_valence_states_at_300_K_per_cm3": 8e+19, "valence_top_at": "Γ", "distance_to_the_next_valence_band_eV": 0.0}, "ground_state": {"method": "r²SCAN+rVV10", "program": "dft", "energy_above_hull_meV_per_atom": 32, "magnetic_order": "none"}, "notes_on_the_results": {"notes": ["Two bands meet at the valence top.", "The remaining notes are on the crystal's structure and ground state.", "Another structure of this formula, one from Alexandria in space group Pna2_1, lies 8 meV per atom below the crystal."]}, "run_times": {"this_property": ["r²SCAN+rVV10 single point with band energies, 7 runs (4 atoms, 108 k-points): from 5 s (bands at 58 k-points) to 14 s (bands at 249 k-points) on 4 vCPUs (AMD EPYC), summing to 67 s.", "BoltzTraP2, band interpolation and Boltzmann transport (4 atoms, 4 bands, 715 irreducible k-points): 32 s on 4 vCPUs (AMD EPYC).", "Together these used 6.6 vCPU-minutes."]}}